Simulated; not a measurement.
{"material": "amorphous SiO₂/largely crystalline HfO₂ with an oxide layer of 75% Ge and 25% Pr", "family": "dipole layers between amorphous silica and largely crystalline hafnia", "design": {"dopant": "Ge", "codopant": "Pr", "share": 25}, "added_cations_1e14_per_cm2": {"Ge": 5.44, "Pr": 1.81}, "method": "Learned potentials made this structure. NEP89 quenched the two films, and PET-MAD relaxed them, and then, with every mass set to 25 u, melted the middle of the stack at 5000 K, held it at 3200 K for 4.5 ps, cooled it to 1400 K in 9 ps and then to 100 K, and relaxed it. r²SCAN in our DFT code at 500 eV (PAW, Γ point, dipole correction) then relaxed it for up to 12 steps, towards 0.12 eV/Å. Atoms tagged 0 stayed where the potentials put them, and those tagged 2 moved as one body. The undoped stacks' and crystalline oxides' values were calculated beforehand in our DFT code, with the same PAW files. A threshold shift is the vacuum step of a blank, which is the same stack with a layer of HfO₂, less this stack's. The learned potential is poor for open 4f shells, so it melted La in place of Pr, and only the DFT relaxation tells the two apart. There Pr is trivalent, with its 4f electrons held in the core, so their levels are left out of the gap.", "check_against_measurements": "This method missed its check: for six elements, differences between mean shifts were 0.32 V off, where 0.25 was allowed and predicting no change gives 0.44. That supports a large change's direction, and not its size. The other quantities are unchecked. No measured shift was compared for Ge. No measured shift was compared for Pr.", "limits": "There is no silicon channel, gate metal or fixed charge, and the layer was put at the interface by hand. The potentials have no explicit long-range electrostatics. PET-MAD's energies favour large dipoles more than r²SCAN's do, so it probably exaggerates differences between layers. The slab's free faces can set its gap. The melt's height is fixed by an assumed volume for each oxide, which the added thickness mostly repeats.", "note": "This is one small glass. Its step scatters from glass to glass by 0.6 to 1.2 V, depending on the layer, so only the mean of many is a prediction. A state's shares are as our DFT code divides it among the atoms, and another division would give other shares.", "caution": "Some of these results are doubtful; see the notes after them.", "zero_of_the_shifts": "The blank only adds HfO₂ to HfO₂, which should shift nothing, yet its vacuum step lies 0.26 ± 0.05 V from that of the stack with no layer, for an unknown cause. So the zero of these shifts is unsure by about that much, and those from the blank were mostly more negative than the measured ones. This layer's mean shift is negative from the blank and positive from the stack with no layer, so the calculation doesn't show which way it moves a threshold.", "threshold_shift_of_all_cells_V": {"mean": -0.194, "standard_error": 0.071, "cells": 126, "mean_from_the_stack_with_no_layer": 0.079}, "left_out_of_the_mean_because": "the gap was under 0.2 eV", "r2SCAN": {"vacuum_step_hafnia_less_silica_eV": -0.532, "slab_gap_eV": 0.102, "highest_filled_state_shares": {"O": 0.95, "Si": 0.0, "Hf": 0.04, "Ge": 0.0, "Pr": 0.0}, "lowest_empty_state_shares": {"O": 0.96, "Si": 0.0, "Hf": 0.02, "Ge": 0.01, "Pr": 0.01}, "threshold_shift_V": -0.613, "largest_force_left_eV_per_angstrom": 1.104, "dopants": {"Ge": {"effective_coordination_number": 3.72, "oxygen_bond_angstrom": 1.775, "share_of_its_oxygens_on_Si": 0.52, "share_of_its_oxygens_on_Hf": 0.33}, "Pr": {"effective_coordination_number": 5.42, "oxygen_bond_angstrom": 2.393, "share_of_its_oxygens_on_Si": 0.25, "share_of_its_oxygens_on_Hf": 0.67}}, "Si_O_Si_bridges": 41, "oxygens_on_one_Si": 14, "O_O_bonds": 0}, "structure_from_the_learned_potentials": {"cell_angstrom": [10.5, 10.5, 29.0], "elements": "O O O O O O O O O Si O O Si Si O Si Si Si O O O O O O O Si O O O O O Si O O O O O O O O O O Si Si Si O Si O O O Si O O O Si Si O O Si Si Si O Si O Si Si O O Si O Si Si O Hf O O Hf Hf Hf O O Hf Hf O O O O Hf O O O O Hf Hf Hf Hf Hf O O O O Hf Hf O O O Hf O Hf O O O Hf Hf O O Hf O O Hf O Hf O O O Hf Hf O O O O O O Hf O O O O O O O O O O Ge Ge O O Ge O O Pr O O Pr O Ge O Ge O O O O Ge O O O", "tags": "01101110110101000101001000100111001000011100110111111101000100000100111121112212122111121122111111222112222212221121222222121221111122122212111111111111111111111111111", "positions_angstrom": [[2.528, 2.356, 7.703], [5.852, 8.135, 14.256], [9.01, 10.036, 10.993], [9.384, 2.866, 5.43], [1.574, 1.386, 12.511], [3.305, 3.04, 11.514], [8.788, 1.15, 12.971], [5.701, 1.542, 8.088], [5.396, 1.718, 10.651], [1.678, 7.625, 9.891], [9.777, 0.232, 5.7], [1.437, 6.185, 10.58], [1.121, 2.605, 8.477], [6.798, 4.342, 13.01], [4.651, 5.591, 5.16], [5.046, 5.304, 8.314], [5.757, 1.38, 6.475], [9.427, 9.156, 9.696], [10.267, 6.33, 7.516], [4.314, 6.619, 12.304], [6.161, 8.542, 7.818], [0.676, 4.146, 8.32], [0.133, 9.558, 15.853], [8.3, 8.687, 6.148], [2.06, 7.514, 8.301], [2.782, 2.344, 6.084], [4.114, 1.041, 13.007], [6.246, 7.569, 5.375], [6.214, 5.723, 7.283], [0.361, 8.538, 10.044], [2.935, 8.376, 10.608], [7.63, 4.84, 10.123], [2.756, 3.814, 5.396], [6.211, 10.37, 6.001], [7.386, 3.257, 9.718], [10.495, 1.789, 7.635], [9.468, 9.701, 8.154], [2.093, 6.323, 5.991], [4.251, 1.66, 5.862], [5.835, 8.336, 10.457], [1.279, 2.115, 9.992], [8.274, 8.037, 9.528], [6.706, 8.83, 6.321], [8.045, 3.649, 6.016], [7.363, 8.505, 14.776], [2.594, 1.964, 14.934], [3.29, 5.213, 5.979], [10.491, 9.481, 13.157], [0.788, 3.869, 11.876], [4.385, 6.439, 9.305], [2.603, 0.912, 13.684], [5.143, 3.926, 9.159], [7.959, 9.212, 13.424], [1.15, 7.496, 14.635], [1.117, 7.121, 7.03], [4.619, 2.214, 11.992], [1.428, 1.684, 5.435], [7.371, 4.934, 5.188], [9.78, 4.975, 8.282], [1.712, 2.637, 11.478], [6.162, 5.963, 5.677], [6.855, 2.518, 6.04], [9.676, 9.382, 6.584], [8.59, 4.231, 7.456], [10.389, 1.69, 6.004], [6.731, 7.77, 9.228], [3.717, 4.89, 7.509], [0.492, 8.458, 6.338], [9.072, 10.092, 12.654], [9.195, 5.146, 9.786], [5.926, 2.544, 9.366], [0.846, 9.067, 14.488], [3.585, 9.123, 23.84], [1.848, 6.109, 15.938], [3.389, 2.64, 19.42], [1.486, 4.559, 14.731], [1.836, 2.722, 23.41], [1.836, 7.971, 23.407], [10.489, 4.22, 18.389], [7.088, 6.682, 23.776], [3.628, 0.283, 20.193], [3.585, 5.307, 22.309], [5.336, 7.97, 23.408], [5.496, 3.032, 18.039], [10.258, 2.232, 14.942], [7.323, 4.987, 16.603], [7.094, 5.602, 20.259], [0.089, 0.057, 22.309], [0.046, 0.301, 20.27], [1.875, 5.377, 18.156], [0.084, 3.873, 23.833], [5.335, 9.437, 22.02], [1.804, 1.326, 19.703], [5.351, 1.533, 19.608], [5.366, 7.041, 19.667], [0.074, 9.298, 17.816], [7.121, 4.26, 18.681], [8.944, 0.036, 18.213], [0.087, 6.683, 23.776], [3.587, 1.433, 23.782], [1.836, 4.186, 22.018], [7.103, 9.476, 18.101], [3.702, 4.338, 18.412], [8.838, 9.441, 22.016], [1.838, 1.46, 21.828], [8.839, 6.712, 21.822], [8.836, 2.72, 23.402], [0.087, 9.124, 23.834], [8.87, 1.531, 19.661], [7.083, 3.871, 23.829], [5.333, 1.458, 21.822], [7.087, 1.431, 23.773], [8.888, 7.031, 19.756], [1.835, 6.881, 19.579], [5.336, 6.709, 21.824], [8.794, 7.841, 17.681], [5.334, 2.721, 23.403], [8.835, 4.19, 22.015], [8.842, 1.461, 21.82], [0.085, 5.306, 22.308], [1.838, 6.708, 21.824], [7.086, 0.055, 22.307], [0.29, 2.74, 19.74], [3.586, 3.874, 23.835], [5.367, 5.492, 18.435], [7.085, 5.306, 22.307], [3.586, 0.056, 22.313], [0.146, 5.538, 20.159], [5.548, 8.121, 17.927], [7.047, 2.744, 20.036], [3.503, 5.536, 20.193], [7.197, 8.136, 19.796], [1.839, 9.435, 22.016], [8.837, 7.973, 23.404], [7.09, 0.271, 20.092], [3.586, 6.682, 23.779], [0.086, 1.432, 23.779], [5.334, 4.188, 22.013], [3.53, 8.013, 19.576], [7.086, 9.122, 23.833], [5.508, 0.3, 18.026], [1.148, 3.01, 17.206], [8.785, 3.019, 18.226], [0.121, 8.105, 19.617], [4.872, 6.757, 13.981], [1.234, 3.007, 15.472], [3.668, 6.759, 15.192], [3.604, 4.395, 16.449], [4.375, 7.415, 10.769], [5.687, 3.142, 12.807], [8.127, 3.787, 13.701], [3.649, 9.309, 17.602], [1.637, 0.062, 18.139], [7.226, 9.426, 16.077], [5.608, 3.411, 15.74], [1.695, 7.812, 17.531], [8.619, 2.192, 14.385], [10.28, 5.596, 16.514], [8.626, 6.263, 16.588], [7.247, 5.074, 11.66], [5.956, 5.311, 14.023], [7.297, 1.894, 15.423], [6.808, 6.083, 9.431], [0.389, 5.618, 11.997], [2.275, 9.934, 14.262], [8.806, 5.512, 18.468], [8.238, 7.153, 15.086]]}, "structure_after_r2SCAN": {"cell_angstrom": [10.5, 10.5, 29.0], "elements": "O O O O O O O O O Si O O Si Si O Si Si Si O O O O O O O Si O O O O O Si O O O O O O O O O O Si Si Si O Si O O O Si O O O Si Si O O Si Si Si O Si O Si Si O O Si O Si Si O Hf O O Hf Hf Hf O O Hf Hf O O O O Hf O O O O Hf Hf Hf Hf Hf O O O O Hf Hf O O O Hf O Hf O O O Hf Hf O O Hf O O Hf O Hf O O O Hf Hf O O O O O O Hf O O O O O O O O O O Ge Ge O O Ge O O Pr O O Pr O Ge O Ge O O O O Ge O O O", "tags": "01101110110101000101001000100111001000011100110111111101000100000100111121112212122111121122111111222112222212221121222222121221111122122212111111111111111111111111111", "positions_angstrom": [[2.528, 2.356, 7.703], [5.893, 8.129, 14.098], [9.072, 10.202, 10.869], [9.384, 2.866, 5.43], [1.673, 1.438, 12.521], [3.408, 3.044, 11.5], [9.028, 1.273, 12.895], [5.701, 1.542, 8.088], [5.492, 1.697, 10.612], [1.669, 7.619, 9.881], [9.777, 0.232, 5.7], [1.421, 6.17, 10.535], [1.121, 2.605, 8.477], [6.844, 4.341, 12.953], [4.651, 5.591, 5.16], [5.046, 5.304, 8.314], [5.757, 1.38, 6.475], [9.438, 9.176, 9.678], [10.267, 6.33, 7.516], [4.295, 6.561, 12.298], [6.161, 8.542, 7.818], [0.676, 4.146, 8.32], [0.348, 9.624, 15.661], [8.3, 8.687, 6.148], [2.06, 7.514, 8.301], [2.782, 2.344, 6.084], [4.236, 0.973, 12.899], [6.246, 7.569, 5.375], [6.214, 5.723, 7.283], [0.343, 8.515, 10.057], [2.916, 8.355, 10.632], [7.641, 4.857, 10.077], [2.756, 3.814, 5.396], [6.211, 10.37, 6.001], [7.425, 3.273, 9.675], [10.495, 1.789, 7.635], [9.468, 9.701, 8.154], [2.093, 6.323, 5.991], [4.251, 1.66, 5.862], [5.803, 8.341, 10.469], [1.302, 2.191, 10.02], [8.251, 8.09, 9.588], [6.706, 8.83, 6.321], [8.045, 3.649, 6.016], [7.439, 8.523, 14.505], [2.788, 1.6, 14.976], [3.29, 5.213, 5.979], [10.542, 9.548, 12.981], [0.947, 3.958, 11.981], [4.386, 6.422, 9.317], [2.742, 0.788, 13.552], [5.17, 3.933, 9.17], [7.978, 9.308, 13.173], [1.134, 7.493, 14.291], [1.117, 7.121, 7.03], [4.711, 2.188, 11.93], [1.428, 1.684, 5.435], [7.371, 4.934, 5.188], [9.78, 4.975, 8.282], [1.799, 2.7, 11.488], [6.162, 5.963, 5.677], [6.855, 2.518, 6.04], [9.676, 9.382, 6.584], [8.59, 4.231, 7.456], [10.389, 1.69, 6.004], [6.721, 7.8, 9.241], [3.717, 4.89, 7.509], [0.492, 8.458, 6.338], [9.144, 10.199, 12.505], [9.219, 5.156, 9.791], [5.971, 2.556, 9.332], [0.918, 9.091, 14.257], [3.81, 9.114, 23.481], [1.777, 6.373, 15.779], [3.681, 2.712, 19.228], [2.313, 4.383, 15.12], [2.062, 2.713, 23.051], [2.062, 7.962, 23.048], [10.72, 4.166, 18.262], [7.313, 6.673, 23.417], [3.817, 0.316, 19.839], [3.811, 5.298, 21.95], [5.562, 7.961, 23.049], [5.755, 2.961, 17.745], [10.579, 2.622, 14.833], [7.534, 4.941, 16.327], [7.305, 5.62, 19.881], [0.315, 0.048, 21.95], [0.324, 0.244, 19.77], [2.098, 5.352, 17.793], [0.309, 3.864, 23.474], [5.56, 9.428, 21.661], [2.052, 1.384, 19.307], [5.52, 1.462, 19.297], [5.569, 7.021, 19.31], [0.338, 9.462, 17.692], [7.368, 4.259, 18.378], [9.118, 0.031, 17.875], [0.312, 6.674, 23.417], [3.813, 1.424, 23.423], [2.062, 4.178, 21.659], [7.288, 9.467, 17.779], [3.898, 4.321, 18.134], [9.064, 9.432, 21.657], [2.064, 1.451, 21.469], [9.065, 6.703, 21.463], [9.062, 2.711, 23.044], [0.312, 9.116, 23.475], [9.079, 1.516, 19.339], [7.309, 3.862, 23.47], [5.558, 1.449, 21.463], [7.313, 1.422, 23.414], [9.054, 7.038, 19.412], [2.047, 6.885, 19.282], [5.562, 6.7, 21.465], [8.892, 7.776, 17.348], [5.56, 2.712, 23.044], [9.061, 4.181, 21.656], [9.067, 1.452, 21.461], [0.311, 5.297, 21.949], [2.064, 6.7, 21.465], [7.312, 0.046, 21.948], [0.434, 2.757, 19.624], [3.812, 3.865, 23.476], [5.559, 5.432, 18.075], [7.311, 5.298, 21.948], [3.812, 0.047, 21.954], [0.414, 5.528, 19.826], [5.822, 8.027, 17.568], [7.273, 2.742, 19.709], [3.72, 5.55, 19.827], [7.39, 8.144, 19.505], [2.064, 9.426, 21.657], [9.063, 7.964, 23.045], [7.288, 0.27, 19.715], [3.811, 6.673, 23.42], [0.312, 1.423, 23.42], [5.559, 4.179, 21.654], [3.724, 8.0, 19.109], [7.312, 9.114, 23.474], [5.62, 0.217, 17.695], [1.529, 2.723, 17.342], [9.055, 2.999, 17.926], [0.314, 8.084, 19.288], [4.913, 6.718, 13.944], [1.668, 2.784, 15.613], [3.758, 6.834, 15.236], [3.906, 3.875, 16.137], [4.361, 7.399, 10.77], [5.786, 3.081, 12.787], [8.094, 3.749, 13.768], [3.902, 9.156, 17.047], [2.033, 0.024, 17.783], [7.344, 9.47, 15.779], [6.112, 3.19, 15.504], [1.789, 7.8, 17.206], [8.964, 2.247, 14.331], [10.399, 5.573, 16.048], [8.757, 6.275, 16.246], [7.304, 5.067, 11.631], [5.964, 5.261, 13.985], [7.82, 1.738, 15.489], [6.83, 6.111, 9.428], [0.293, 5.646, 11.868], [2.424, 9.759, 13.963], [9.088, 5.472, 18.158], [8.301, 7.152, 14.758]]}, "notes_on_the_results": {"known_limit": "Where our DFT code holds a lanthanide's 4f shell in the core, it uses pslibrary's PAW files with an added f projector. That projector was set by agreement with VASP, so a repeat in VASP isn't wholly independent. "}, "run_times": ["melt and quench of 2 cells with the learned potential PET-MAD, 64 runs (167 atoms): 2,354 to 7,652 s each on 4 vCPUs (AMD EPYC, Intel Xeon).", "r²SCAN relaxation in our DFT code, 128 runs (167 atoms): 115 to 1,089 s each on 16 vCPUs (AMD EPYC, Intel Xeon).", "HSE06 single point in our DFT code, 4 runs (167 atoms): 449 to 905 s each on 16 vCPUs (AMD EPYC, Intel Xeon)."]}